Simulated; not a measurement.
{"formula": "C26H36Cd2N2Se6", "space_group": "P-1", "property": "effective masses", "method": {"name": "r²SCAN+rVV10 without spin–orbit coupling or phonons, as the bare bands' conductivity masses, averaged over each edge's carriers at 300 K", "program": "The DFT code and BoltzTraP2 26.3.1"}, "notes": ["A carrier's mass is the harmonic mean over directions.", "The distance to the next band is the least at one k-point, among the states within 0.1 eV of the edge.", "Values are capped at 50 mₑ. A heavier mass is only rough, and the interpolation's noise can make it far too light.", "Coordinates of k are in the reciprocal axes of the conventional cell.", "The remaining notes are on the crystal's structure and ground state.", "The gap in r²SCAN+rVV10 is typically 20 to 30% too narrow, by our tests."], "caution": "Some of these results are doubtful; see the notes after them.", "values": {"electron_mass_mₑ": 3.5, "electron_masses_by_direction_mₑ": {"at 15° from a": 1.6, "at 11° from b": 5.9, "at 11° from the normal to the ab plane": 12}, "electron_density_of_states_mass_mₑ": 4.6, "effective_density_of_conduction_states_at_300_K_per_cm3": 2.5e+20, "conduction_bottom_at": "near k = (0.38, −0.25, 0.13)", "distance_to_the_next_conduction_band_eV": 0.05, "hole_mass_mₑ": 4.4, "hole_masses_by_direction_mₑ": {"at 2° from [01−1]": 1.7, "at 4° from a": 13, "at 13° from [111]": "over 50"}, "hole_density_of_states_mass_mₑ": 6.8, "effective_density_of_valence_states_at_300_K_per_cm3": 4.5e+20, "valence_top_at": "Γ", "distance_to_the_next_valence_band_eV": 0.11}, "structure": {"cell": {"a": 8.774, "b": 9.67, "c": 11.556, "alpha": 100.28, "beta": 111.66, "gamma": 107.64}, "sites": [["N", "2i", 0.1889, 0.0177, 0.3044], ["H", "2i", 0.0153, 0.7923, 0.2684], ["H", "2i", -0.101, 0.8906, 0.5647], ["H", "2i", 0.0118, 0.917, 0.1015], ["H", "2i", 0.0704, 0.9956, 0.7301], ["H", "2i", 0.083, 0.3669, 0.1616], ["H", "2i", 0.1877, 0.1017, 0.1478], ["H", "2i", 0.0931, 0.193, 0.3096], ["H", "2i", 0.1319, 0.5185, 0.8446], ["H", "2i", 0.2429, 0.8204, 0.3104], ["H", "2i", 0.237, 0.9353, 0.1453], ["H", "2i", 0.1834, -0.1085, 0.4352], ["H", "2i", 0.2065, 0.513, 0.3902], ["H", "2i", 0.3411, 0.822, 0.7702], ["H", "2i", 0.3852, 0.7196, 0.9522], ["H", "2i", 0.4014, 0.2336, 0.3704], ["H", "2i", 0.4646, 0.0738, 0.3692], ["H", "2i", 0.4047, 0.1442, 0.4933], ["H", "2i", 0.4065, 0.5498, 0.2881], ["Cd", "2i", 0.3898, 0.3829, 0.8298], ["C", "2i", 0.1532, -0.0092, 0.1637], ["C", "2i", 0.0471, 0.4254, 0.0905], ["C", "2i", 0.0749, 0.5096, 0.9132], ["C", "2i", 0.0685, 0.0857, 0.3313], ["C", "2i", 0.1241, 0.4351, 0.0044], ["C", "2i", 0.1553, 0.8688, 0.332], ["C", "2i", 0.3799, 0.1258, 0.3912], ["C", "2i", 0.3349, 0.506, 0.4387], ["C", "2i", 0.3816, 0.4777, 0.559], ["C", "2i", 0.4111, 0.9016, 0.8704], ["C", "2i", 0.437, 0.843, 0.9742], ["C", "2i", 0.4502, 0.5275, 0.381], ["C", "2i", 0.474, 0.0602, 0.895], ["Se", "2i", 0.2132, 0.451, 0.63], ["Se", "2i", 0.2969, 0.3474, 0.021], ["Se", "2i", 0.4435, 0.1394, 0.7509]], "relaxed_in": "r²SCAN+rVV10", "starting_structure": "a measured one from the Crystallography Open Database"}, "ground_state": {"method": "r²SCAN+rVV10", "program": "dft", "energy_above_hull_meV_per_atom": 161, "magnetic_order": "none"}, "notes_on_the_results": {"notes": ["Holes, whose edge lies at Γ: 1.67 mₑ at 2° from [01−1], 13.4 at 4° from a and 81 at 13° from [111], with a harmonic mean of 4.38. Their density-of-states mass, with all bands and valleys, is 6.81 mₑ. At the edge's own wavevector, the next band lies 0.31 eV lower. Among the states within 0.1 eV of the edge, that vertical distance falls to about 0.11 eV.", "The remaining notes are on the crystal's structure and ground state.", "The crystal's relaxation moved far from the starting structure.", "Its volume ends 8% smaller than in the measured structure from which it began."], "on_the_method": {"known_error": "We have no test on bands as narrow as its electrons' and holes', whose masses depend strongly on the functional, and whose real carriers often hop as small polarons."}}, "run_times": {"this_property": ["r²SCAN+rVV10 single point with band energies, 6 runs (72 atoms, 12 k-points): from 12 s (bands at 2 k-points) to 2.0 min (bands at 320 k-points) on 16 vCPUs (AMD EPYC), summing to 6.8 min.", "BoltzTraP2, band interpolation and Boltzmann transport (72 atoms, 8 bands, 551 irreducible k-points): 6 s on 4 vCPUs (AMD EPYC).", "Together these used 1.8 vCPU-hours."]}}